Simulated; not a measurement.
{"formula": "CaCo4In6", "space_group": "I-42m", "property": "magnetic ground state among collinear orders", "method": {"name": "r²SCAN", "program": "dft", "known_error": "On metals of V to Ni other than oxides and halides in our tests, it told rightly whether a magnet has a net moment or is an antiferromagnet in 82 of 96, made strong magnets' net moments 14% too large on average, and gave moments to 13 of 22 that have no magnetic order. Its competing phases and elements may have used any of our builds. Put on one zero, their energies agreed within 0.13 meV per atom in nine of ten, but about one magnetic run in fifty ended in another state."}, "notes": ["The moments are spins alone, and a site's is that within a sphere whose radius is about 0.4 of its atom's shortest bond.", "r²SCAN puts the magnetic metals Cr, Fe and Co too low in energy beside many of their compounds, so one that has been made can seem unstable, most of all where that element is among its competing phases.", "Plain r²SCAN's moments in the antiferromagnetic metals that we tested were about right where the measured ones are large, but 1 to 2 μB too high where those are about 2 μB or less. Plain r²SCAN also gives moments, small or large, to many metals that have no magnetic order."], "caution": "Some of these results are doubtful; see the notes after them.", "structure": {"cell": {"a": 6.74, "c": 9.606}, "sites": [["Ca", "2a", 0, 0, 0], ["Co", "8i", 0.149, 0.149, 0.4357], ["In", "4c", 0, 0.5, 0], ["In", "8i", 0.1873, 0.1873, 0.7178]], "relaxed_in": "r²SCAN", "starting_structure": "a calculated one from the Alexandria database"}, "values": {"magnetic_order": "antiferromagnetic", "kind_of_order_is_decided_in_this_method": true, "net_moment_μB_per_formula_unit": 0.0, "site_moments_μB": {"Co": [1.63, -1.63, 1.54, -1.54]}, "list_of_orders": [{"order": "the ground state's order (spins opposed in none of the Co–Co pairs at 2.33 Å, none at 2.85 Å, all at 4.89 Å, half at 5.13 Å and 3/4 at 5.16 Å)", "energy_meV_per_magnetic_atom": -3.8}, {"order": "parallel spins", "energy_meV_per_magnetic_atom": 0}, {"order": "spins opposed in none of the Co–Co pairs at 2.33 Å, none at 2.85 Å, none at 4.89 Å, all at 5.13 Å and half at 5.16 Å", "energy_meV_per_magnetic_atom": 16.5}, {"order": "spins opposed in half of the Co–Co pairs at 2.33 Å, all at 2.85 Å, half at 4.89 Å, half at 5.13 Å and 1/4 at 5.16 Å", "energy_meV_per_magnetic_atom": 90}, {"order": "spins opposed in all of the Co–Co pairs at 2.33 Å, none at 2.85 Å, all at 4.89 Å, none at 5.13 Å and half at 5.16 Å (1.2 μB on Co)", "energy_meV_per_magnetic_atom": 201}]}, "ground_state": {"method": "r²SCAN", "program": "dft", "energy_above_hull_meV_per_atom": 81}, "notes_on_the_results": {"notes": ["By their coarse meshes of k-points, the list's energies can be several meV off.", "Spins are parallel out to 2.84 Å, and opposed in all of the Co–Co pairs at 4.89 Å and in half at 5.09 Å. The spins form (110) layers 1.4 to 1.9 Å apart, three up and three down.", "This is the lowest state found from 12 collinear starts. The list's distances and energies, per Co, are from rougher runs with fewer k-points, on the structure relaxed from parallel spins. With the two compared states relaxed and with the full k-points, this state lies 11.3 meV per Co below parallel spins. The list leaves out further states, from +100 up.", "In its magnetic order, a distortion shifts atoms by up to 0.06 Å, which is averaged out in the structure that is given."]}}